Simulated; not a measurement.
{"material": "amorphous Hf₀.₅La₀.₅O₁.₂₇N₀.₃₂ on InSb", "family": "amorphous insulators on silicon, germanium and other cubic channels", "design": {"channel": "InSb", "host": "La", "guest": "Hf", "share": 0.5, "nitrogen": 0.2}, "what": "one periodic stack of amorphous Hf₀.₅La₀.₅O₁.₂₇N₀.₃₂ and InSb(001), with two interfaces", "formula": "Hf33In48La33N23O93Sb40", "method": "A stack is periodic, with two abrupt interfaces on InSb(001), and has no native oxide, interlayer, hydrogen or fixed charge. Both of the channel's faces end in In. The insulator has just enough extra anions to take the electrons of the faces' cut bonds. The insulator was melted and quenched between the faces by the learned potential PET-MAD, with every mass set to 25 u, under restraints that keep the channel whole, its back bonds free of anions, the anions apart and the film unpolarised. Then r²SCAN relaxed it for up to about eight steps at one k-point, with the channel's inner planes held, and lined up the two sides by the potentials at their atoms. The insulator's edges are medians over 6 cells of the glass alone, which PET-MAD quenched and r²SCAN relaxed. They are from PBE0 with 1/ε∞ of exact exchange, in one snapshot of PET-MAD's zero-point and 300 K vibrations. The channel's edges are HSE06's at r²SCAN's lattice, with the valence edge raised as spin–orbit coupling raises r²SCAN's. The code is our DFT code, but for the channel's lattice and spin–orbit shift and the glass's ε∞, which are VASP's.", "check_against_measurements": {"summary": "This method failed its check, against internal photoemission from one group on 12 channels and photoemission from seven groups on silicon. Between channels, a change in the insulator's conduction edge over the channel's valence edge was 0.68 eV off (root mean square), where 0.5 was allowed and predicting no change gives 0.70. A change of insulator was 0.69 eV off for electrons, against 0.64, and 0.87 for holes, against 0.92. Without silica, both were about twice as far off as predicting no change. Against internal photoemission, the conduction edges of insulators other than silica lay 0.5 eV too low on silicon, on average, and 0.5 eV too high on germanium. Barriers for holes were 0.7 eV too high on average, and Al₂O₃'s and HfO₂'s on silicon 0.9 to 2.3 eV too high. Nine of the alloy channels weren't compared, SiGe among them. The channel's gap, which the barrier for electrons subtracts, is unchecked, as are the density, the permittivity and the bonds.", "properties": {}}, "caveats": ["The potential feels no long-range field, and it sets where the ions near the interface end up, and so the interface's dipole. Melting eight pairs again in r²SCAN moved their mean barriers by up to 0.7 eV, and the standard errors leave that out.", "A stack has a gap if r²SCAN gives it over 0.3 eV at its one k-point. The others are averaged in, and the mean is unsound if they are the majority.", "By our own rule, a cell is partly crystallised if its cations' strongest Bragg peak is over half a perfect crystal's. Glassy ones have 0.15 to 0.4 of it, and some lie between.", "The hybrid's gaps of these glasses can miss those of real films by about 2 eV either way. Silica's is 9.9 eV against a measured 8.9 (Afanas'ev and Stesmans, 2000)."], "caution": "Some of these results are doubtful; see the notes after them.", "this_stack": {"electron_barrier_ev": 2.767, "hole_barrier_ev": 1.64, "r2scan_gap_at_one_k_point_ev": 0.993}, "mean_of_all_stacks": {"electron_barrier_ev": 2.874, "hole_barrier_ev": 1.534, "percent_with_a_gap": 90.0}, "partly_crystallised": false, "strongest_bragg_peak_of_the_cations": 0.229, "mean_atom_of_the_channel_faces": {"bonds_to_insulator_anions": 2.0, "bonds_to_insulator_cations": 0.188, "bonds_along_the_face": 0.0, "share_with_under_four_bonds": 0.125}, "largest_force_left_ev_angstrom": 0.05, "quench_ps": 14.1, "structure_from_learned_potential": {"lattice_angstrom": [[13.113, 0.0, 0.0], [0.0, 13.113, 0.0], [0.0, 0.0, 34.627]], "sites_fractional": [["In", 0.9776, 0.9643, 0.4643], ["In", 0.3075, 0.2706, 0.4736], ["In", 0.0119, 0.5222, 0.4773], ["In", 0.1885, 0.7194, 0.4738], ["In", 0.4971, 0.9786, 0.4862], ["In", 0.6904, 0.1935, 0.4768], ["In", 0.509, 0.4709, 0.4695], ["In", 0.8167, 0.7695, 0.488], ["Sb", 0.1285, 0.3689, 0.4342], ["Sb", 0.3957, 0.1153, 0.4294], ["Sb", 0.1258, 0.8669, 0.4195], ["Sb", 0.3731, 0.6256, 0.4331], ["Sb", 0.6371, 0.3592, 0.4222], ["Sb", 0.8668, 0.1292, 0.4321], ["Sb", 0.6415, 0.8681, 0.4354], ["Sb", 0.8765, 0.6272, 0.4287], ["In", 0.0025, 0.254, 0.3805], ["In", 0.2581, 0.0066, 0.379], ["In", 0.9938, 0.7438, 0.3763], ["In", 0.2503, 0.4996, 0.3818], ["In", 0.4991, 0.2481, 0.377], ["In", 0.7461, 0.9959, 0.381], ["In", 0.5065, 0.7535, 0.3832], ["In", 0.7504, 0.5017, 0.3785], ["Sb", 0.125, 0.125, 0.3314], ["Sb", 0.375, 0.375, 0.3314], ["Sb", 0.125, 0.625, 0.3314], ["Sb", 0.375, 0.875, 0.3314], ["Sb", 0.625, 0.125, 0.3314], ["Sb", 0.875, 0.375, 0.3314], ["Sb", 0.625, 0.625, 0.3314], ["Sb", 0.875, 0.875, 0.3314], ["In", 0.0, 0.0, 0.284], ["In", 0.25, 0.25, 0.284], ["In", 0.0, 0.5, 0.284], ["In", 0.25, 0.75, 0.284], ["In", 0.5, 0.0, 0.284], ["In", 0.75, 0.25, 0.284], ["In", 0.5, 0.5, 0.284], ["In", 0.75, 0.75, 0.284], ["Sb", 0.125, 0.375, 0.2367], ["Sb", 0.375, 0.125, 0.2367], ["Sb", 0.125, 0.875, 0.2367], ["Sb", 0.375, 0.625, 0.2367], ["Sb", 0.625, 0.375, 0.2367], ["Sb", 0.875, 0.125, 0.2367], ["Sb", 0.625, 0.875, 0.2367], ["Sb", 0.875, 0.625, 0.2367], ["In", 0.0, 0.25, 0.1893], ["In", 0.25, 0.0, 0.1893], ["In", 0.0, 0.75, 0.1893], ["In", 0.25, 0.5, 0.1893], ["In", 0.5, 0.25, 0.1893], ["In", 0.75, 0.0, 0.1893], ["In", 0.5, 0.75, 0.1893], ["In", 0.75, 0.5, 0.1893], ["Sb", 0.125, 0.125, 0.142], ["Sb", 0.375, 0.375, 0.142], ["Sb", 0.125, 0.625, 0.142], ["Sb", 0.375, 0.875, 0.142], ["Sb", 0.625, 0.125, 0.142], ["Sb", 0.875, 0.375, 0.142], ["Sb", 0.625, 0.625, 0.142], ["Sb", 0.875, 0.875, 0.142], ["In", 0.0021, 0.9991, 0.093], ["In", 0.256, 0.2423, 0.097], ["In", 0.9876, 0.5127, 0.095], ["In", 0.2557, 0.7458, 0.0956], ["In", 0.5028, 0.9961, 0.0929], ["In", 0.7576, 0.2432, 0.0943], ["In", 0.5127, 0.4937, 0.0919], ["In", 0.746, 0.7502, 0.0924], ["Sb", 0.1195, 0.3723, 0.0565], ["Sb", 0.3803, 0.1275, 0.0472], ["Sb", 0.1454, 0.8818, 0.0483], ["Sb", 0.4028, 0.649, 0.0457], ["Sb", 0.6515, 0.3744, 0.0445], ["Sb", 0.8715, 0.1146, 0.0409], ["Sb", 0.6252, 0.8771, 0.04], ["Sb", 0.8662, 0.6282, 0.0418], ["In", 0.9819, 0.2732, 0.0045], ["In", 0.2785, 0.9959, 0.9959], ["In", 0.0234, 0.7471, 0.0068], ["In", 0.2849, 0.4817, 0.0291], ["In", 0.5399, 0.2214, 0.0056], ["In", 0.7151, 0.0198, 0.986], ["In", 0.4862, 0.8154, 0.98], ["In", 0.7988, 0.4659, 0.9883], ["La", 0.7459, 0.1139, 0.889], ["N", 0.9309, 0.3945, 0.9675], ["Hf", 0.487, 0.602, 0.5945], ["La", 0.0324, 0.6107, 0.5682], ["O", 0.2461, 0.1557, 0.8746], ["La", 0.2357, 0.6186, 0.6455], ["La", 0.4205, 0.7758, 0.8773], ["O", 0.9972, 0.9718, 0.6012], ["La", 0.7499, 0.5388, 0.5598], ["Hf", 0.2361, 0.3155, 0.8551], ["La", 0.442, 0.2947, 0.6437], ["O", 0.9637, 0.7719, 0.7146], ["O", 0.5566, 0.9124, 0.8919], ["O", 0.2219, 0.2274, 0.5215], ["O", 0.6672, 0.3828, 0.582], ["N", 0.1377, 0.5932, 0.5059], ["O", 0.4167, 0.9324, 0.7149], ["La", 0.7932, 0.997, 0.5546], ["La", 0.9117, 0.7957, 0.6417], ["O", 0.7685, 0.4082, 0.6612], ["O", 0.418, 0.6346, 0.6433], ["O", 0.3648, 0.2369, 0.707], ["Hf", 0.6046, 0.0518, 0.6446], ["Hf", 0.1174, 0.1547, 0.7693], ["La", 0.4649, 0.0726, 0.9226], ["La", 0.7249, 0.3483, 0.7312], ["La", 0.2474, 0.5651, 0.778], ["La", 0.434, 0.8165, 0.6615], ["O", 0.6157, 0.4201, 0.8787], ["O", 0.6737, 0.1923, 0.759], ["O", 0.0556, 0.6272, 0.9698], ["Hf", 0.3241, 0.2991, 0.7596], ["La", 0.9233, 0.6331, 0.7566], ["O", 0.7888, 0.849, 0.5922], ["O", 0.8592, 0.6999, 0.9136], ["O", 0.4084, 0.4091, 0.7841], ["N", 0.3731, 0.9091, 0.9563], ["O", 0.8578, 0.5611, 0.7018], ["O", 0.8273, 0.0319, 0.7586], ["O", 0.6879, 0.025, 0.822], ["Hf", 0.9855, 0.1191, 0.6116], ["Hf", 0.5161, 0.5086, 0.7623], ["N", 0.663, 0.0937, 0.5929], ["O", 0.4477, 0.502, 0.9148], ["O", 0.8382, 0.3507, 0.7863], ["O", 0.0314, 0.782, 0.5817], ["Hf", 0.6355, 0.3251, 0.9245], ["N", 0.5182, 0.6856, 0.9404], ["O", 0.0576, 0.2442, 0.9505], ["O", 0.1301, 0.2607, 0.72], ["La", 0.7697, 0.2579, 0.6159], ["O", 0.0594, 0.0357, 0.5124], ["O", 0.9267, 0.1424, 0.9009], ["O", 0.1662, 0.5929, 0.7106], ["La", 0.5499, 0.705, 0.51], ["N", 0.2085, 0.2635, 0.7983], ["O", 0.0467, 0.4887, 0.7645], ["O", 0.6551, 0.0488, 0.5106], ["O", 0.9491, 0.88, 0.7865], ["O", 0.0726, 0.5529, 0.8999], ["Hf", 0.6856, 0.8566, 0.6982], ["Hf", 0.8075, 0.9297, 0.8042], ["O", 0.7278, 0.8251, 0.7692], ["O", 0.507, 0.3275, 0.9585], ["O", 0.0301, 0.8258, 0.9498], ["N", 0.8395, 0.9338, 0.6904], ["O", 0.7573, 0.8314, 0.846], ["O", 0.9424, 0.3495, 0.6168], ["N", 0.2882, 0.673, 0.9159], ["Hf", 0.8121, 0.1812, 0.7914], ["La", 0.4481, 0.7884, 0.764], ["O", 0.3873, 0.6472, 0.5503], ["Hf", 0.3794, 0.6003, 0.9516], ["La", 0.0464, 0.199, 0.5163], ["O", 0.2937, 0.6779, 0.831], ["O", 0.2517, 0.4193, 0.7325], ["La", 0.291, 0.1313, 0.573], ["O", 0.2484, 0.0937, 0.745], ["La", 0.7538, 0.4457, 0.8348], ["O", 0.2676, 0.7923, 0.7003], ["Hf", 0.1216, 0.7444, 0.7148], ["O", 0.6817, 0.1767, 0.6706], ["O", 0.0872, 0.1848, 0.6529], ["O", 0.2157, 0.3461, 0.914], ["N", 0.8853, 0.143, 0.6569], ["N", 0.9188, 0.8787, 0.5116], ["O", 0.4764, 0.975, 0.7864], ["O", 0.121, 0.0465, 0.811], ["La", 0.9736, 0.0036, 0.9442], ["O", 0.3829, 0.3267, 0.8717], ["O", 0.895, 0.5797, 0.6157], ["La", 0.3419, 0.8499, 0.5532], ["Hf", 0.5564, 0.1293, 0.5515], ["La", 0.1299, 0.8461, 0.8165], ["O", 0.9655, 0.3682, 0.7015], ["N", 0.7947, 0.9651, 0.9368], ["Hf", 0.5595, 0.9597, 0.8349], ["Hf", 0.1076, 0.4364, 0.7154], ["N", 0.1035, 0.7451, 0.874], ["O", 0.7337, 0.2368, 0.8363], ["La", 0.3176, 0.0525, 0.8202], ["O", 0.8752, 0.0627, 0.8328], ["Hf", 0.5909, 0.5622, 0.9108], ["O", 0.5788, 0.4671, 0.7127], ["Hf", 0.0662, 0.8996, 0.5465], ["Hf", 0.0165, 0.1079, 0.8522], ["O", 0.7999, 0.6137, 0.804], ["Hf", 0.9209, 0.298, 0.9156], ["O", 0.9196, 0.5227, 0.5286], ["La", 0.2911, 0.5142, 0.5331], ["N", 0.5962, 0.2548, 0.5173], ["Hf", 0.661, 0.7797, 0.6077], ["O", 0.3997, 0.6125, 0.7527], ["Hf", 0.2647, 0.9484, 0.7222], ["O", 0.5401, 0.8026, 0.8235], ["La", 0.109, 0.4611, 0.9532], ["La", 0.4997, 0.0942, 0.7351], ["O", 0.5274, 0.7688, 0.5772], ["O", 0.4373, 0.8321, 0.4976], ["O", 0.2737, 0.8921, 0.7779], ["La", 0.1287, 0.3459, 0.612], ["Hf", 0.9554, 0.9337, 0.7311], ["O", 0.1078, 0.9048, 0.7171], ["N", 0.1714, 0.0399, 0.9531], ["O", 0.6444, 0.0076, 0.7059], ["O", 0.3966, 0.383, 0.5029], ["Hf", 0.2346, 0.1706, 0.6793], ["La", 0.1981, 0.8787, 0.9175], ["O", 0.4721, 0.0756, 0.8538], ["Hf", 0.0062, 0.6913, 0.9176], ["La", 0.5376, 0.2725, 0.8303], ["Hf", 0.9807, 0.2147, 0.6964], ["N", 0.5943, 0.1102, 0.9676], ["O", 0.6819, 0.487, 0.9465], ["O", 0.5631, 0.7687, 0.7111], ["La", 0.6851, 0.5768, 0.6744], ["La", 0.1623, 0.8989, 0.6352], ["O", 0.0957, 0.7308, 0.6556], ["O", 0.6217, 0.4116, 0.7895], ["O", 0.0183, 0.0851, 0.7285], ["O", 0.425, 0.195, 0.7846], ["Hf", 0.5404, 0.3731, 0.5507], ["N", 0.4308, 0.0349, 0.5408], ["O", 0.3015, 0.9017, 0.8631], ["N", 0.2797, 0.2524, 0.6311], ["O", 0.0851, 0.4727, 0.6584], ["N", 0.6399, 0.6178, 0.6105], ["O", 0.4448, 0.4526, 0.5917], ["O", 0.092, 0.1935, 0.5773], ["O", 0.1956, 0.4674, 0.8409], ["O", 0.5885, 0.6329, 0.7811], ["O", 0.582, 0.2115, 0.8924], ["La", 0.0122, 0.373, 0.8181], ["N", 0.3043, 0.4666, 0.9696], ["Hf", 0.784, 0.0879, 0.7028], ["O", 0.3365, 0.2087, 0.9469], ["O", 0.1793, 0.8226, 0.5206], ["O", 0.2929, 0.7929, 0.6168], ["Hf", 0.6839, 0.714, 0.8131], ["O", 0.477, 0.1176, 0.6548], ["O", 0.6499, 0.6432, 0.8675], ["Hf", 0.1927, 0.1796, 0.9282], ["O", 0.0576, 0.9859, 0.8836], ["O", 0.4678, 0.2399, 0.5796], ["O", 0.108, 0.7088, 0.7721], ["N", 0.775, 0.2669, 0.9276], ["Hf", 0.3709, 0.3579, 0.9311], ["O", 0.8507, 0.2113, 0.7301], ["O", 0.9033, 0.3927, 0.8704], ["O", 0.7458, 0.7463, 0.6622], ["O", 0.0721, 0.2548, 0.8675], ["La", 0.7285, 0.8099, 0.9114], ["Hf", 0.1982, 0.6207, 0.8722], ["O", 0.7214, 0.7031, 0.5299], ["N", 0.572, 0.518, 0.5252], ["O", 0.1985, 0.9665, 0.5738], ["O", 0.8869, 0.1493, 0.5681], ["N", 0.2542, 0.0229, 0.6673], ["O", 0.1859, 0.517, 0.5881], ["Hf", 0.9138, 0.4645, 0.6552], ["O", 0.9831, 0.2013, 0.798], ["N", 0.6018, 0.889, 0.6451]]}, "structure_after_r2scan": {"lattice_angstrom": [[13.113, 0.0, 0.0], [0.0, 13.113, 0.0], [0.0, 0.0, 34.627]], "sites_fractional": [["In", 0.9736, 0.9677, 0.4631], ["In", 0.2951, 0.2723, 0.4729], ["In", 0.0086, 0.5236, 0.4759], ["In", 0.1894, 0.718, 0.4727], ["In", 0.4908, 0.9806, 0.4852], ["In", 0.6854, 0.1967, 0.4755], ["In", 0.5031, 0.4683, 0.4671], ["In", 0.8086, 0.7748, 0.4873], ["Sb", 0.1236, 0.3709, 0.4315], ["Sb", 0.3881, 0.1175, 0.4291], ["Sb", 0.1233, 0.8682, 0.4196], ["Sb", 0.371, 0.6258, 0.4308], ["Sb", 0.6347, 0.3592, 0.4203], ["Sb", 0.8622, 0.1304, 0.4304], ["Sb", 0.6355, 0.8727, 0.4338], ["Sb", 0.8725, 0.6308, 0.4283], ["In", 0.9998, 0.2511, 0.3805], ["In", 0.2555, 0.0051, 0.379], ["In", 0.9939, 0.7442, 0.3763], ["In", 0.2494, 0.4993, 0.3811], ["In", 0.496, 0.2455, 0.3769], ["In", 0.7448, 0.9951, 0.3803], ["In", 0.505, 0.7531, 0.383], ["In", 0.7512, 0.5023, 0.3784], ["Sb", 0.125, 0.125, 0.3314], ["Sb", 0.375, 0.375, 0.3314], ["Sb", 0.125, 0.625, 0.3314], ["Sb", 0.375, 0.875, 0.3314], ["Sb", 0.625, 0.125, 0.3314], ["Sb", 0.875, 0.375, 0.3314], ["Sb", 0.625, 0.625, 0.3314], ["Sb", 0.875, 0.875, 0.3314], ["In", 0.0, 0.0, 0.284], ["In", 0.25, 0.25, 0.284], ["In", 0.0, 0.5, 0.284], ["In", 0.25, 0.75, 0.284], ["In", 0.5, 0.0, 0.284], ["In", 0.75, 0.25, 0.284], ["In", 0.5, 0.5, 0.284], ["In", 0.75, 0.75, 0.284], ["Sb", 0.125, 0.375, 0.2367], ["Sb", 0.375, 0.125, 0.2367], ["Sb", 0.125, 0.875, 0.2367], ["Sb", 0.375, 0.625, 0.2367], ["Sb", 0.625, 0.375, 0.2367], ["Sb", 0.875, 0.125, 0.2367], ["Sb", 0.625, 0.875, 0.2367], ["Sb", 0.875, 0.625, 0.2367], ["In", 0.0, 0.25, 0.1893], ["In", 0.25, 0.0, 0.1893], ["In", 0.0, 0.75, 0.1893], ["In", 0.25, 0.5, 0.1893], ["In", 0.5, 0.25, 0.1893], ["In", 0.75, 0.0, 0.1893], ["In", 0.5, 0.75, 0.1893], ["In", 0.75, 0.5, 0.1893], ["Sb", 0.125, 0.125, 0.142], ["Sb", 0.375, 0.375, 0.142], ["Sb", 0.125, 0.625, 0.142], ["Sb", 0.375, 0.875, 0.142], ["Sb", 0.625, 0.125, 0.142], ["Sb", 0.875, 0.375, 0.142], ["Sb", 0.625, 0.625, 0.142], ["Sb", 0.875, 0.875, 0.142], ["In", 0.9998, 0.0009, 0.0927], ["In", 0.2519, 0.2462, 0.0971], ["In", 0.9868, 0.5139, 0.0949], ["In", 0.2545, 0.747, 0.0954], ["In", 0.4996, 0.9991, 0.0927], ["In", 0.7539, 0.2466, 0.0938], ["In", 0.5112, 0.4955, 0.0921], ["In", 0.742, 0.7532, 0.0916], ["Sb", 0.1178, 0.3746, 0.0552], ["Sb", 0.3749, 0.13, 0.0478], ["Sb", 0.1438, 0.8839, 0.0488], ["Sb", 0.4033, 0.6522, 0.046], ["Sb", 0.6451, 0.3755, 0.0437], ["Sb", 0.8682, 0.117, 0.0409], ["Sb", 0.6208, 0.8803, 0.04], ["Sb", 0.8655, 0.6316, 0.0418], ["In", 0.977, 0.277, 0.0041], ["In", 0.2718, 0.0008, 0.9955], ["In", 0.0221, 0.7518, 0.0061], ["In", 0.2809, 0.4877, 0.0277], ["In", 0.5317, 0.2223, 0.0044], ["In", 0.7111, 0.0251, 0.9852], ["In", 0.4778, 0.8178, 0.9799], ["In", 0.7925, 0.4712, 0.9891], ["La", 0.7393, 0.1173, 0.8881], ["N", 0.9236, 0.3987, 0.9679], ["Hf", 0.4791, 0.6068, 0.5936], ["La", 0.0267, 0.6114, 0.5671], ["O", 0.2471, 0.1576, 0.8751], ["La", 0.2278, 0.6215, 0.6445], ["La", 0.4183, 0.7784, 0.8759], ["O", 0.9934, 0.9713, 0.6018], ["La", 0.7455, 0.5415, 0.558], ["Hf", 0.2309, 0.3185, 0.8539], ["La", 0.4355, 0.2945, 0.6418], ["O", 0.9558, 0.7751, 0.7132], ["O", 0.5529, 0.9211, 0.8909], ["O", 0.2122, 0.241, 0.5223], ["O", 0.665, 0.3862, 0.5786], ["N", 0.1342, 0.5928, 0.5043], ["O", 0.4091, 0.9329, 0.7139], ["La", 0.7856, 0.0019, 0.5523], ["La", 0.9054, 0.797, 0.6396], ["O", 0.7608, 0.4134, 0.6592], ["O", 0.4109, 0.6361, 0.6423], ["O", 0.3606, 0.2396, 0.7054], ["Hf", 0.5993, 0.0549, 0.6422], ["Hf", 0.1108, 0.1571, 0.7683], ["La", 0.457, 0.0748, 0.9206], ["La", 0.7202, 0.3537, 0.7302], ["La", 0.2412, 0.5667, 0.7768], ["La", 0.4274, 0.8201, 0.6603], ["O", 0.611, 0.4258, 0.8786], ["O", 0.6678, 0.1951, 0.7567], ["O", 0.0553, 0.6317, 0.9695], ["Hf", 0.3199, 0.3032, 0.7582], ["La", 0.9164, 0.6376, 0.7564], ["O", 0.7808, 0.8536, 0.5892], ["O", 0.8555, 0.7058, 0.9141], ["O", 0.401, 0.4147, 0.7828], ["N", 0.3666, 0.9133, 0.9564], ["O", 0.8502, 0.5646, 0.701], ["O", 0.8206, 0.0341, 0.7574], ["O", 0.6817, 0.0294, 0.8201], ["Hf", 0.9801, 0.1182, 0.6118], ["Hf", 0.5105, 0.5134, 0.7616], ["N", 0.6569, 0.0976, 0.5902], ["O", 0.4441, 0.5062, 0.9151], ["O", 0.8321, 0.3524, 0.7855], ["O", 0.0227, 0.7822, 0.5784], ["Hf", 0.629, 0.3309, 0.9242], ["N", 0.5136, 0.6914, 0.94], ["O", 0.0506, 0.2492, 0.9499], ["O", 0.1205, 0.2648, 0.7196], ["La", 0.7644, 0.2613, 0.6147], ["O", 0.0542, 0.0371, 0.5109], ["O", 0.9202, 0.149, 0.8996], ["O", 0.1582, 0.5956, 0.7092], ["La", 0.5417, 0.7039, 0.5086], ["N", 0.2058, 0.2642, 0.7972], ["O", 0.0399, 0.4917, 0.7633], ["O", 0.6471, 0.0522, 0.5076], ["O", 0.943, 0.8831, 0.7857], ["O", 0.0669, 0.5578, 0.8991], ["Hf", 0.6788, 0.8603, 0.6955], ["Hf", 0.8019, 0.9328, 0.8034], ["O", 0.7233, 0.8263, 0.7689], ["O", 0.5006, 0.3302, 0.9585], ["O", 0.0263, 0.8306, 0.9501], ["N", 0.8324, 0.9379, 0.6888], ["O", 0.7522, 0.8361, 0.8456], ["O", 0.9343, 0.357, 0.6144], ["N", 0.2856, 0.6772, 0.9142], ["Hf", 0.8041, 0.1841, 0.7902], ["La", 0.4437, 0.7907, 0.7631], ["O", 0.3822, 0.6476, 0.5475], ["Hf", 0.3745, 0.6054, 0.9505], ["La", 0.0345, 0.2005, 0.5176], ["O", 0.2851, 0.6818, 0.8296], ["O", 0.2437, 0.421, 0.731], ["La", 0.2826, 0.134, 0.572], ["O", 0.2415, 0.0963, 0.7433], ["La", 0.7478, 0.4473, 0.8339], ["O", 0.2575, 0.7964, 0.697], ["Hf", 0.1127, 0.7469, 0.7131], ["O", 0.674, 0.1802, 0.6681], ["O", 0.0799, 0.1867, 0.6524], ["O", 0.2106, 0.3496, 0.9132], ["N", 0.8783, 0.1468, 0.6558], ["N", 0.9117, 0.8835, 0.5097], ["O", 0.4704, 0.9806, 0.7851], ["O", 0.1153, 0.0495, 0.8103], ["La", 0.9689, 0.0087, 0.9433], ["O", 0.3782, 0.3319, 0.8714], ["O", 0.8881, 0.5871, 0.6146], ["La", 0.3361, 0.8523, 0.5514], ["Hf", 0.5482, 0.1326, 0.5495], ["La", 0.1233, 0.8481, 0.8146], ["O", 0.957, 0.3722, 0.6995], ["N", 0.7893, 0.9706, 0.936], ["Hf", 0.5534, 0.9658, 0.8334], ["Hf", 0.0997, 0.4396, 0.7141], ["N", 0.1001, 0.7505, 0.8739], ["O", 0.7248, 0.2405, 0.8348], ["La", 0.3121, 0.0582, 0.8186], ["O", 0.8684, 0.066, 0.8321], ["Hf", 0.5867, 0.5669, 0.9107], ["O", 0.5732, 0.4735, 0.712], ["Hf", 0.0627, 0.9006, 0.5452], ["Hf", 0.0097, 0.1118, 0.851], ["O", 0.7931, 0.6162, 0.8038], ["Hf", 0.9113, 0.3021, 0.916], ["O", 0.9146, 0.5235, 0.5267], ["La", 0.286, 0.5125, 0.5319], ["N", 0.5855, 0.2575, 0.5142], ["Hf", 0.6549, 0.783, 0.6055], ["O", 0.3934, 0.6169, 0.7519], ["Hf", 0.2571, 0.9509, 0.721], ["O", 0.535, 0.8085, 0.8225], ["La", 0.1031, 0.4629, 0.9519], ["La", 0.4929, 0.0972, 0.7337], ["O", 0.5189, 0.7705, 0.5759], ["O", 0.4313, 0.8332, 0.4948], ["O", 0.2668, 0.8949, 0.7766], ["La", 0.1206, 0.349, 0.6108], ["Hf", 0.9476, 0.9367, 0.73], ["O", 0.1003, 0.9074, 0.716], ["N", 0.1648, 0.0456, 0.9531], ["O", 0.6369, 0.0106, 0.7036], ["O", 0.3874, 0.3854, 0.4987], ["Hf", 0.2267, 0.1733, 0.6784], ["La", 0.1948, 0.8844, 0.9163], ["O", 0.4688, 0.0833, 0.8523], ["Hf", 0.0024, 0.6956, 0.9176], ["La", 0.5315, 0.2759, 0.8298], ["Hf", 0.9734, 0.2183, 0.6958], ["N", 0.5847, 0.1082, 0.9676], ["O", 0.6762, 0.492, 0.947], ["O", 0.5593, 0.77, 0.7092], ["La", 0.6778, 0.581, 0.6727], ["La", 0.158, 0.9003, 0.6342], ["O", 0.0874, 0.7328, 0.6536], ["O", 0.6155, 0.4157, 0.7883], ["O", 0.0115, 0.0875, 0.7275], ["O", 0.4213, 0.1998, 0.7829], ["Hf", 0.5374, 0.3768, 0.5491], ["N", 0.4242, 0.0368, 0.5397], ["O", 0.3029, 0.9084, 0.8631], ["N", 0.2714, 0.2556, 0.6299], ["O", 0.0773, 0.4772, 0.6568], ["N", 0.6318, 0.6205, 0.6083], ["O", 0.4401, 0.4565, 0.5891], ["O", 0.0883, 0.1907, 0.5776], ["O", 0.1882, 0.469, 0.8397], ["O", 0.5816, 0.6373, 0.7811], ["O", 0.577, 0.216, 0.893], ["La", 0.0076, 0.376, 0.8172], ["N", 0.2965, 0.4728, 0.9684], ["Hf", 0.7761, 0.0915, 0.7017], ["O", 0.3285, 0.2144, 0.9481], ["O", 0.1732, 0.8229, 0.5185], ["O", 0.2876, 0.7942, 0.6142], ["Hf", 0.6787, 0.7181, 0.8126], ["O", 0.4695, 0.1163, 0.6502], ["O", 0.6414, 0.6505, 0.8674], ["Hf", 0.1877, 0.1842, 0.9274], ["O", 0.0515, 0.9912, 0.8833], ["O", 0.4618, 0.2433, 0.5768], ["O", 0.0997, 0.7112, 0.7704], ["N", 0.767, 0.2703, 0.9281], ["Hf", 0.3644, 0.362, 0.9305], ["O", 0.8446, 0.2141, 0.7291], ["O", 0.8979, 0.3934, 0.8699], ["O", 0.7383, 0.7504, 0.659], ["O", 0.0733, 0.2554, 0.866], ["La", 0.7211, 0.8145, 0.9111], ["Hf", 0.1931, 0.6253, 0.8712], ["O", 0.7128, 0.7075, 0.5285], ["N", 0.5685, 0.5173, 0.5213], ["O", 0.193, 0.9679, 0.5718], ["O", 0.8851, 0.1511, 0.567], ["N", 0.2471, 0.0268, 0.666], ["O", 0.1806, 0.5179, 0.5867], ["Hf", 0.9062, 0.4697, 0.654], ["O", 0.9779, 0.2042, 0.7974], ["N", 0.5952, 0.8918, 0.6429]]}, "definitions": "The barrier for holes is the channel's valence edge less the insulator's, and that for electrons is the insulator's conduction edge less the channel's. By our own rule, the glass's valence edge passes over one filled level for every 20 anions, which in oxides usually puts it 0.2 to 0.7 eV under the highest, and with nitrogen can put it further. Its conduction edge passes over up to as many empty levels that are spread over fewer than ten atoms.", "notes_on_the_results": {"caveats": ["The channel has next to no gap in this calculation, and any that the real one has would lower the barrier for electrons."]}, "run_times": ["r²SCAN and HSE06 on the channel's crystal in our DFT code (8 atoms): 59 s on 16 vCPUs (AMD EPYC).", "melt, quench and vibrations of the glass with PET-MAD, 6 runs (98 atoms): 749 to 2,158 s each on 4 vCPUs (AMD EPYC, Intel Xeon).", "r²SCAN relaxation of the glass in our DFT code, 6 runs (98 atoms): 384 to 1,051 s each on 16 vCPUs (AMD EPYC, Intel Xeon).", "levels of the glass in our DFT code, once with HSE06 and twice with dielectric-dependent PBE0, 6 runs (98 atoms): 467 to 2,624 s each on 16 vCPUs (AMD EPYC, Intel Xeon).", "melt and quench of the insulator on the channel with PET-MAD, 10 runs (270 atoms): 1,353 to 10,587 s each on 16 vCPUs (AMD EPYC).", "r²SCAN relaxation of the stack in our DFT code, 10 runs (270 atoms): 791 to 1,248 s each on 16 vCPUs (AMD EPYC, Intel Xeon)."]}